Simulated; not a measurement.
{"step": "Ti(N(CH3)2)(Cp)* → Ti(Cp)* + N(CH3)2*", "abbreviations": {"Cp": "cyclopentadienyl, C5H5"}, "face": "TiSi(210)", "about": "Part of a network of reactions for the thermal atomic layer deposition of TiSi on itself. The slab was cut from the crystal at rev-vdW-DF2's lattice (a = 6.520, b = 3.632, c = 4.994 Å), and is 8.2 Å thick, with its lowest 56% of atoms held and Si outermost. In rev-vdW-DF2 it had the lowest surface energy of 38 endings of 9 low-index faces that aren't polar, each in its smallest cell, at chemical potentials midway between those of the film's equilibria with its two neighbouring solids. In rev-vdW-DF2's tests of this slab with Cl, CO and an adatom, a finer k-mesh than the energies' moved an energy of adsorption by up to 0.005 eV (0.3%), a wider cell (where the site was the same) by 0.006 eV (0.4%), and more held layers by 0.03 eV (1.6%), where the percentages are of those energies' mean size.", "method": "Plane-wave PAW DFT in our DFT code. rev-vdW-DF2 made the structures and vibrations, from starts that learned potentials proposed, and r²SCAN+rVV10, optB88-vdW and RPBE are single points on those structures. optB88-vdW is close kin to rev-vdW-DF2, so their agreement shows little, and RPBE has no dispersion, so it binds large fragments too weakly. A star marks what is adsorbed. Each fragment is alone in its cell on a clean face, where a film that grows is crowded and rough. Energies are electronic, with no zero-point energy unless they say so. The slab is Ti32Si32, with its lowest 36 atoms held, in a cell of 0.97 nm² by 25 Å, with a dipole correction. Its k-mesh is 2×2 shifted for structures and 3×3 shifted for energies, which are extrapolated from a Gaussian smearing of 0.2 eV. Each energy had a search for lower electronic states. rev-vdW-DF2's also tested for a magnet, and the other methods have spin only where it found one. Wavenumbers are with the slab held still, so by the reduced mass the stretch of a bond to one of its atoms is too low, by up to about half where that atom is much the lighter. Reactants and products are each at their lowest found, and apart, from runs that aren't among those timed here. Atoms count as bonded within 1.22 times the sum of their covalent radii plus 0.1 Å, and hollows of different stacking aren't told apart.", "search": "The learned potential PET-MAD began 18 scans and 40 guesses with the bonds half made, and refined the lowest, which it also tried at 24 other places. Another learned potential climbed from 32 copies of the lowest tops. DFT tried 3 of the lowest paths, and a lower one may exist. Moves between sites and conformers are taken to be faster than the step. One calculator jumped between all these structures, which is the likely cause of any warning on its trajectory's energy.", "known_errors": ["Against 15 barriers of small molecules on Ru, Rh, Ir and NiAl, derived from measurements (three are those of functionals that match molecular beams, one of them RPBE), the mean absolute error was 0.41 eV (46% of the mean size) in rev-vdW-DF2, 0.50 (55%) in r²SCAN+rVV10, 0.35 (39%) in optB88-vdW and 0.16 (18%) in RPBE. On average rev-vdW-DF2 put the 7 from the gas 0.56 eV (77%) too low, the 5 splittings on the surface 0.29 eV (31%) too low and the 3 recombinations 0.28 eV (22%) too high. In rev-vdW-DF2, 29 differences between them of over 0.2 eV (0.87 on average) were 58% off, and 86% had the right sign. So rev-vdW-DF2 missed our pass mark (0.2 eV and 25%, with differences under 50% off and 85% right in sign). RPBE met it. Trends between faces are barely tested. No measured case had a halogen, a precursor or a large ligand, or was on Mo or a silicide.", "In all 26 whole reactions that were checked against tabulated enthalpies (of metal halides, carbonyls and RuO₄), all four methods put the way from the gaseous precursor to the film too far uphill, by a mean 1.6 to 1.9 eV a molecule (47% to 57% of the mean size). Their spread doesn't show this error, and how it's shared among the steps is unknown.", "A random 162 steps were searched again on PET-MAD alone, about three times as hard and from another seed. In rev-vdW-DF2 its top was over 0.1 eV lower (about 14% of a typical barrier) in 24, and that much higher in 11. Only 10 of the lower ones were converged saddles that lead to the products, and those were at most 0.5 eV lower.", "As a test of the program alone, VASP made r²SCAN+rVV10 single points on the same structures for 1099 steps of smaller fragments without spin. Its barriers differed from our DFT code's by a mean 0.004 eV (0.6% of their mean size), and by at most 0.03."], "outcome": "The top is a saddle that was converged on DFT's forces, with a negative curvature along its mode. DFT relaxations from its two sides gave the structures before and after it. Those could stop at 0.05 eV/Å, so either may be a shelf and no true minimum.", "top_above_the_reactants_eV": {"rev-vdW-DF2": 1.13, "r²SCAN+rVV10": 1.09, "optB88-vdW": 1.06, "RPBE": 0.81, "range": "0.32 eV, 31% of their mean size (0.07 eV without RPBE)"}, "reaction_energy_eV": {"rev-vdW-DF2": 0.77, "r²SCAN+rVV10": 0.68, "optB88-vdW": 0.82, "RPBE": 0.6, "range": "0.22 eV, 31% of their mean size (0.14 eV without RPBE)", "signs": "agree"}, "rates": {"about": "By transition-state theory, at kT/h over the highest in free energy of the top and the two sides, with no tunnelling, diffusion or count of equivalent paths. Where two fragments meet, a constant is per site, and is to be multiplied by both coverages. The adsorbate's atoms vibrate harmonically on a rigid slab, with imaginary modes and those under 50 cm⁻¹ raised to that, which understates the entropy of what is loosely bound.", "°C": [200, 300, 400], "forward": {"rev-vdW-DF2_zero_point_change_to_the_top_eV": -0.05, "rev-vdW-DF2_prefactor_over_the_top_at_300_°C_per_s": "7.1e+13", "log10_rate_constant_per_s": {"rev-vdW-DF2": [2.2, 4.3, 5.8], "r²SCAN+rVV10": [2.7, 4.7, 6.2], "optB88-vdW": [3.0, 4.9, 6.3], "RPBE": [5.6, 7.1, 8.2], "range": [3.4, 2.8, 2.4], "range_without_RPBE": [0.8, 0.6, 0.5]}}, "backward": {"rev-vdW-DF2_zero_point_change_to_the_top_eV": -0.04, "rev-vdW-DF2_prefactor_over_the_top_at_300_°C_per_s": "3.1e+13", "log10_rate_constant_per_s": {"rev-vdW-DF2": [10.0, 10.6, 11.1], "r²SCAN+rVV10": [9.5, 10.2, 10.8], "optB88-vdW": [11.3, 11.7, 12.0], "RPBE": [11.6, 12.0, 12.2], "range": [2.1, 1.8, 1.4], "range_without_RPBE": [1.8, 1.5, 1.2]}}}, "in_rev-vdW-DF2": {"apart": {"Ti(N(CH3)2)(Cp)*": "Ti to 2 Si and 3 Ti; N to 1 Ti", "Ti(Cp)*": "Ti to 2 Si and 3 Ti", "N(CH3)2*": "N to 1 Si and 1 Ti"}, "along_the_path": {"before": {"eV_against_the_top_on_the_structures_mesh": -0.67, "parting_Ti1–N6_Å": 2.09, "bonded": "Ti to 1 Si and 2 Ti; N to 1 Ti"}, "top": {"eV_against_the_top_on_the_structures_mesh": 0.0, "parting_Ti1–N6_Å": 3.36, "bonded": "Ti to 3 Si and 2 Ti; N to 1 Ti"}, "after": {"eV_against_the_top_on_the_structures_mesh": -0.13, "parting_Ti1–N6_Å": 4.27, "bonded": "Ti to 3 Si and 2 Ti; N to 1 Ti"}}, "at_the_top": {"bonds_to_the_slab_Å": {"Ti1–Ti(s)": [2.53, 3.18], "Ti1–Si(s)": [2.71, 2.81, 2.99], "N6–Ti(s)": [1.98]}, "own_bonds_Å": {"C2–N6": 1.45, "N6–C7": 1.46, "Ti1–C11": 2.37, "Ti1–C13": 2.35, "C11–C13": 1.43, "Ti1–C15": 2.35, "C13–C15": 1.42, "Ti1–C17": 2.35, "C15–C17": 1.43, "Ti1–C19": 2.38, "C11–C19": 1.42, "C17–C19": 1.43}, "bader_charge_e": 0.16, "bader_charges_e": {"Ti1": 1.2, "C2": 0.33, "N6": -1.11, "C7": 0.32, "C11": -0.15, "C13": -0.16, "C15": -0.15, "C17": -0.2, "C19": -0.13}, "work_function_eV": {"clean": 4.59, "with_it": 3.79}, "d_band_centre_of_the_bonded_atoms_when_clean_eV": 1.03, "moment_of_the_cell_μB": 1.18, "largest_move_of_a_slab_atom_Å": 0.42, "wavenumbers_cm-1": "78i 49 56 60 66 97 101 111 143 179 200 228 262 291 298 317 364 495 586 591 763 771 800 820 822 864 885 916 987 993 1025 1040 1047 1051 1092 1108 1116 1206 1237 1341 1346 1375 1396 1408 1412 1413 1422 1428 1439 2843 2854 2884 2891 2985 3006 3025 3122 3129 3140 3148", "structure_Å": "Ti1 0.00 0.00 1.45; C2 -2.82 -2.50 2.70; H3 -2.55 -2.04 3.68; H4 -3.46 -3.39 2.92; H5 -3.43 -1.79 2.13; N6 -1.63 -2.89 1.96; C7 -0.76 -3.70 2.81; H8 0.17 -3.97 2.28; H9 -0.49 -3.16 3.73; H10 -1.27 -4.64 3.10; C11 1.13 -0.46 3.48; H12 1.46 -1.46 3.71; C13 -0.15 0.11 3.79; H14 -0.96 -0.40 4.31; C15 -0.18 1.43 3.30; H16 -1.01 2.13 3.36; C17 1.08 1.70 2.67; H18 1.41 2.66 2.27; C19 1.89 0.53 2.80; H20 2.90 0.42 2.42; Si(s) 1.80 -0.06 -0.71; Ti(s) -0.82 -0.08 -0.95; Ti(s) 1.20 2.34 -0.34; Si(s) 0.94 -2.12 0.05; Si(s) -1.42 2.24 0.06; Ti(s) -1.46 -3.08 0.00"}}, "run_times": ["a search for a fragment's poses with the learned potential PET-MAD (84 atoms): 781 s on 16 vCPUs (Intel Xeon).", "a search for a step's saddles with the learned potential PET-MAD (84 atoms): 882 s on 16 vCPUs (AMD EPYC).", "rev-vdW-DF2 search for a saddle and its ends in our DFT code, with the learned potential PET-MAD choosing the steps, 2 runs (84 atoms): 537 to 678 s each on 16 vCPUs (AMD EPYC).", "rev-vdW-DF2 relaxation of a slab in our DFT code (64 atoms): 52 s on 16 vCPUs (Intel Xeon).", "rev-vdW-DF2 single point on a slab in our DFT code, with a search for lower electronic states, 3 runs (64 to 84 atoms): 60 to 227 s each on 16 vCPUs (AMD EPYC, Intel Xeon).", "r²SCAN+rVV10 single point on a slab in our DFT code, with a search for lower electronic states, 2 runs (64 to 84 atoms): 346 to 777 s each on 16 vCPUs (AMD EPYC, Intel Xeon).", "optB88-vdW single point on a slab in our DFT code, with a search for lower electronic states, 2 runs (64 to 84 atoms): 72 to 215 s each on 16 vCPUs (AMD EPYC, Intel Xeon).", "RPBE single point on a slab in our DFT code, with a search for lower electronic states, 2 runs (64 to 84 atoms): 32 to 266 s each on 16 vCPUs (Intel Xeon).", "searches for saddles and their ends with a learned potential, and not DFT (84 atoms): 21 s on one shared H100.", "rev-vdW-DF2 force constants of an adsorbate by finite differences in our DFT code, 4 runs (84 atoms): 486 to 848 s each on 16 vCPUs (AMD EPYC, Intel Xeon)."]}